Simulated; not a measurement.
{"formula": "Ta7(P2O7)8", "space_group": "P-1", "property": "magnetic ground state among collinear orders", "method": {"name": "r²SCAN", "program": "dft", "known_error": "On oxides and halides that come out as metals without a U in our tests, it told rightly whether a magnet has a net moment or is an antiferromagnet in 25 of 44, and gave moments to 32 of 38 that have no magnetic order. Its competing phases and elements may have used any of our builds. Put on one zero, their energies agreed within 0.13 meV per atom in nine of ten, but about one magnetic run in fifty ended in another state."}, "notes": ["The moments are spins alone, and a site's is that within a sphere whose radius is about 0.4 of its atom's shortest bond. That holds only a third to three quarters of a 4d or 5d ion's spin.", "A label such as Ta1 counts that element's sites, in the structure's order.", "The values with spin–orbit coupling rest on a further run, with no atom moved and the spins started along c. All the others leave it out.", "The polarisation is averaged over about 0.1 eV.", "Without a U, r²SCAN can turn an insulating oxide or halide with moments into a metal.", "The magnetic orders were compared without spin–orbit coupling, which is strong on Ta, and can change which is lowest.", "r²SCAN can give a metal moments that are too large, or that the real one lacks, and can choose the wrong order."], "caution": "Some of these results are doubtful; see the notes after them.", "structure": {"cell": {"a": 11.52, "b": 11.543, "c": 11.583, "alpha": 60.27, "beta": 60.41, "gamma": 60.35}, "sites": [["Ta", "1a", 0, 0, 0], ["Ta", "1b", 0, 0, 0.5], ["Ta", "1c", 0, 0.5, 0], ["Ta", "1d", 0.5, 0, 0], ["Ta", "1e", 0.5, 0.5, 0], ["Ta", "1f", 0.5, 0, 0.5], ["Ta", "1g", 0, 0.5, 0.5], ["P", "2i", 0.0886, 0.2924, 0.8149], ["P", "2i", 0.1875, 0.92, 0.7021], ["P", "2i", 0.2005, 0.7114, 0.3778], ["P", "2i", 0.2046, 0.1974, 0.1936], ["P", "2i", 0.2968, 0.6085, 0.8033], ["P", "2i", 0.3004, 0.817, 0.0649], ["P", "2i", 0.3105, 0.3039, 0.3026], ["P", "2i", 0.3997, 0.1943, 0.7013], ["O", "2i", 0.0021, 0.8017, 0.0725], ["O", "2i", 0.046, 0.3784, 0.6851], ["O", "2i", 0.0706, 0.005, 0.7978], ["O", "2i", 0.0821, 0.3856, 0.8782], ["O", "2i", 0.0973, 0.8382, 0.4345], ["O", "2i", 0.1036, 0.3388, 0.1327], ["O", "2i", 0.1158, 0.6095, 0.4449], ["O", "2i", 0.1301, 0.105, 0.3291], ["O", "2i", 0.1321, 0.9139, 0.6115], ["O", "2i", 0.1578, 0.5699, 0.8946], ["O", "2i", 0.1666, 0.359, 0.3985], ["O", "2i", 0.1947, 0.7811, 0.2171], ["O", "2i", 0.2091, 0.9286, 0.9739], ["O", "2i", 0.2412, 0.1825, 0.7842], ["O", "2i", 0.2448, 0.7681, 0.8036], ["O", "2i", 0.305, 0.2274, 0.2243], ["O", "2i", 0.306, 0.1229, 0.0862], ["O", "2i", 0.3097, 0.9801, 0.6107], ["O", "2i", 0.3451, 0.6549, 0.3747], ["O", "2i", 0.3654, 0.6012, 0.6627], ["O", "2i", 0.3707, 0.42, 0.1861], ["O", "2i", 0.3824, 0.6858, 0.0203], ["O", "2i", 0.3832, 0.5259, 0.9066], ["O", "2i", 0.3937, 0.3397, 0.6216], ["O", "2i", 0.4074, 0.867, 0.0507], ["O", "2i", 0.4166, 0.1909, 0.3778], ["O", "2i", 0.4645, 0.1072, 0.8225], ["O", "2i", 0.471, 0.0877, 0.6213]], "relaxed_in": "r²SCAN", "starting_structure": "a calculated one from the Materials Project"}, "values": {"magnetic_order": "ferromagnetic", "kind_of_order_is_decided_in_this_method": false, "net_moment_μB_per_formula_unit": 3.0, "magnetisation_T": 0.032, "site_moments_μB": {"Ta1": 0.36, "Ta3": 0.06, "Ta2": 0.24, "Ta4": 0.13, "Ta6": 0.05, "Ta5": 0.04, "Ta7": 0.34}, "spin_polarisation_at_fermi_level_percent": 100, "whole_band_gap_of_the_insulating_spin_eV": 3.39, "with_spin_orbit": {"sizes_of_spin_moments_μB": {"Ta": {"from": 0.03, "to": 0.34}}, "net_spin_moment_μB_per_formula_unit": 2.86}, "without_it_on_the_same_k_points": {"sizes_of_spin_moments_μB": {"Ta": {"from": 0.03, "to": 0.36}}, "net_spin_moment_μB_per_formula_unit": 3.0}, "list_of_orders": [{"order": "parallel spins", "energy_meV_per_magnetic_atom": 0}, {"order": "spins opposed in all of the Ta2–Ta7 pairs at 5.77 Å and none of the Ta1–Ta2 pairs at 5.79 Å", "energy_meV_per_magnetic_atom": 3.6}, {"order": "spins opposed in half of the Ta2–Ta7 pairs at 5.77 Å and half of the Ta1–Ta2 pairs at 5.79 Å", "energy_meV_per_magnetic_atom": 6.8}]}, "ground_state": {"method": "r²SCAN", "program": "dft", "energy_above_hull_meV_per_atom": 43}, "notes_on_the_results": {"notes": ["By their coarse meshes of k-points, the list's energies can be several meV off.", "The crystal's relaxation began in space group R-3 with 79 atoms in the primitive cell, and didn't keep that symmetry.", "The magnetic order is undecided, since the lowest states are too close to rank with confidence. One of them has a net moment of 1.0 μB per formula unit, and the values are for another.", "This is the lowest state found from 19 collinear starts. The list's distances and energies, per magnetic atom, are from rougher runs with fewer k-points, on one structure close to the final one. With the two compared states relaxed and with the full k-points, the best other state lies 3.4 meV per magnetic atom higher. The list leaves out further states, from +9.8 up. The atoms that count as magnetic here are 3/7 of the Ta.", "The starting structure's symmetry leaves electrons in a partly filled degenerate level, so strains that split it were tried too, and led to this state.", "The ground state's Fermi level lies about 0.3 eV above a gap of about 2.9 eV, with 3 electrons between them for every 79 atoms. A functional without exact exchange, or a high symmetry, can spread out a carrier that the real crystal traps. It is a half-metal, with its gap in the minority spin."]}}